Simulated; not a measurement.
{"formula": "MnCoSi", "space_group": "Pnma", "property": "dilute substitutional solute", "of": {"solute": "P"}, "method": {"name": "r²SCAN supercell, relaxed in a fixed cell and corrected for its strain", "program": "dft", "known_error": "In pure non-magnetic metals, plain r²SCAN missed 22 measured heats of solution by 0.13 eV on average and up to 0.5, 32 changes of volume by 0.6 Å³ and up to 3.8, with transition metals' the worst, and 18 bindings with a vacancy by 0.07 eV and up to 0.2, and all three heats at saturation were 0.3 to 0.7 eV too high; no compound was checked; no magnet was checked in this functional."}, "notes": ["One atom of P took the place of one of Si or Co or Mn in a ferromagnetic supercell of 72 atoms that repeats every 9.6 Å, and the atoms were relaxed in the fixed cell. Each of three unlike sites was calculated.", "The remaining notes are on the crystal's structure and ground state.", "r²SCAN can give a metal moments that are too large, or that the real one lacks, and can choose the wrong order.", "r²SCAN's large moments on Mn made several metals' volumes over 5% too large in our tests."], "values": {"replaces": "Si", "heat_of_solution_from_its_element_eV": -0.91, "chemical_potential_of_the_replaced_atom_for_that_heat_from_its_element_eV": -0.52, "heat_of_solution_at_saturation_eV": 0.15, "change_of_volume_Å3_per_solute_atom": -1.5}, "structure": {"cell": {"a": 5.764, "b": 3.705, "c": 6.743}, "sites": [["Mn", "4c", 0.0165, 0.25, 0.1872], ["Co", "4c", 0.1615, 0.25, 0.5581], ["Si", "4c", 0.2757, 0.25, 0.8784]], "relaxed_in": "r²SCAN", "starting_structure": "a measured one from the Crystallography Open Database"}, "ground_state": {"method": "r²SCAN", "program": "dft", "energy_above_hull_meV_per_atom": 0, "magnetic_order": "ferromagnetic"}, "notes_on_the_results": {"notes": ["Its heat of solution on Si is −0.91 eV, counted from black P (space group Cmce; measured enthalpies usually start from red P or else from white P, which lies higher), so dissolving it gives off heat. That is for the growth of the host that favours the solute most, with a chemical potential, counted from the element at 0 K, of −0.52 eV for Si, in equilibrium with solid Mn₅Si₃ from the Materials Project and solid Co₂MnSi from the Materials Project. The heat would be 1.94 eV on Co and 2.03 eV on Mn, in the growth that favours each. So those differences needn't be site preferences. The P prefers the site of Si to that of Co by 2.94 eV where the host is grown poorest in Si, the site of Si to that of Co by 2.62 eV where it is poorest in Co, and the site of Si to that of Co by 2.80 eV where it is poorest in Mn. At saturation the heat on Si is 0.15 eV, with chemical potentials, counted from the elements at 0 K, of −0.83 eV for P and −0.29 eV for Si, in equilibrium with solid MnCoP from the Materials Project. The higher the heat at saturation, the less dissolves.", "With the P on Si, relaxing moves the nearest atoms: 4 Co by 0.05 Å inwards; 5 Mn by under 0.01 Å on average. The P stays on the site, and as nearest neighbours has 4 Co at 2.20 Å and 5 Mn at 2.55 Å. By the cell's stress and the host's bulk modulus, each atom of P would shrink the crystal by 1.5 Å³, or 12% of a mean atom's volume. The P has next to no moment. It leaves the crystal's net moment as it is.", "On Co the P would change the volume by +3.3 Å³, and has 4 Si at 2.26 to 2.49 Å and 6 Mn at 2.45 to 2.97 Å. On Mn it would change the volume by +5.1 Å³, ends 0.81 Å off the site, and has 2 Si at 2.23 to 2.66 Å, 3 Co at 2.30 to 2.43 Å and 2 Mn at 2.56 Å.", "No site between the atoms was calculated. Each cell was relaxed again after the P had been pushed 0.3 Å off its place, so that no symmetry could hold it. That gained no more than 0.02 eV. A lower form may still have been missed. Zero-point motion and the entropy of vibrations are left out."]}, "run_times": {"this_property": ["Choice of a supercell: 2 s on 16 vCPUs (Intel Xeon).", "r²SCAN single point (12 atoms, 1,080 k-points, spin-polarised): 2.1 min on 16 vCPUs (AMD EPYC).", "r²SCAN single point, 5 runs (spin-polarised): from 1.7 min (12 atoms, 1,080 k-points) to 15 min (72 atoms, 180 k-points) on 16 vCPUs (AMD EPYC), summing to 47 min.", "r²SCAN relaxation in a fixed cell, 9 runs (72 atoms, 18 k-points, spin-polarised): from 2.3 min (4 steps) to 5.4 min (13 steps) on 16 vCPUs (AMD EPYC), summing to 29 min.", "Together these used 21 vCPU-hours.", "Its runs, timed or not, include those on the perfect crystal, but not any shared ones behind its elements' energies and its competing phases."]}}